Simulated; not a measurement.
{"formula": "Ba3Mg2Cu2Sb4", "space_group": "P-3m1", "property": "Raman spectrum", "method": {"name": "harmonic modes at Γ, from force constants by displacements in r²SCAN+rVV10, and Born charges and Raman tensors by perturbation theory in r²SCAN, with Placzek's formula for a powder's areas at 532 nm and 300 K, off resonance", "program": "The DFT code, with our own scripts for the modes, their symmetries and their areas", "known_error": "In our tests on 40 insulators, half of 110 measured Raman lines were met within 1.4%, and nine in ten within 7%; the line of largest area was the one that is measured strongest in 8 of 10 crystals (whose spectra we took from memory), and no efficiency was set against a measured one."}, "notes": ["Strongest means of largest area. Widths aren't calculated, and a narrow line may stand taller.", "Only a few kinds of bond are examined in naming a mode's motion, so it may also stretch others.", "The values leave out spin–orbit coupling.", "The remaining notes are on the crystal's structure and ground state.", "With spin–orbit coupling a gap in r²SCAN+rVV10 is usually too narrow, so it needn't be nearer the real one than the gap without."], "caution": "Some of these results are doubtful; see the notes after them.", "values": {"lines_allowed_by_symmetry": 10, "strongest_line_cm-1": 69, "strongest_line_percent_of_area": 22, "strongest_line_efficiency_1e-9_per_cm_per_sr": 650, "total_efficiency_1e-9_per_cm_per_sr": 3000, "lines": [{"frequency_cm-1": 41, "symmetry": "Eg", "area_percent_of_strongest": null, "kinetic_energy_and_motion": "Ba 44%, Sb 40%"}, {"frequency_cm-1": 66, "symmetry": "A1g", "area_percent_of_strongest": 63, "kinetic_energy_and_motion": "Sb 39%, Ba 32%, Cu 29%"}, {"frequency_cm-1": 69, "symmetry": "Eg", "area_percent_of_strongest": 100, "kinetic_energy_and_motion": "Sb 67%, Cu 23%"}, {"frequency_cm-1": 90, "symmetry": "Eg", "area_percent_of_strongest": 48, "kinetic_energy_and_motion": "Ba 51%, Sb 38%"}, {"frequency_cm-1": 100, "symmetry": "A1g", "area_percent_of_strongest": 69, "kinetic_energy_and_motion": "Cu 69%, Sb 18%"}, {"frequency_cm-1": 114, "symmetry": "A1g", "area_percent_of_strongest": 26, "kinetic_energy_and_motion": "Sb 83%, Ba 16%"}, {"frequency_cm-1": 142, "symmetry": "A1g", "area_percent_of_strongest": 61, "kinetic_energy_and_motion": "Sb 59%, Ba 38%"}, {"frequency_cm-1": 150, "symmetry": "Eg", "area_percent_of_strongest": 52, "kinetic_energy_and_motion": "Cu 57%, Sb 43%; stretches Cu–Sb"}, {"frequency_cm-1": 223, "symmetry": "A1g", "area_percent_of_strongest": 33, "kinetic_energy_and_motion": "Mg 98%; stretches Mg–Sb"}, {"frequency_cm-1": 248, "symmetry": "Eg", "area_percent_of_strongest": 4, "kinetic_energy_and_motion": "Mg 88%; stretches Mg–Sb"}], "optical_modes_by_where_symmetry_allows_them": {"Raman": "5A1g + 5Eg", "infrared": "5A2u + 5Eu"}, "mean_electronic_permittivity": 10.97}, "structure": {"cell": {"a": 4.66, "c": 17.629}, "sites": [["Ba", "1a", 0, 0, 0], ["Ba", "2c", 0, 0, 0.2658], ["Mg", "2d", "1/3", "2/3", 0.4435], ["Cu", "2d", "1/3", "2/3", 0.8667], ["Sb", "2d", "1/3", "2/3", 0.1328], ["Sb", "2d", "1/3", "2/3", 0.6082]], "relaxed_in": "r²SCAN+rVV10", "starting_structure": "a calculated one, made by putting other elements into a structure from the Materials Project or the Crystallography Open Database and relaxing it with the learned potential PET-OMat"}, "ground_state": {"method": "r²SCAN+rVV10", "program": "dft", "energy_above_hull_meV_per_atom": 8, "magnetic_order": "none"}, "notes_on_the_results": {"notes": ["Its lines under 50 cm⁻¹ aren't counted among the strongest, in the shares or in the efficiencies. They lie close to the laser's own line, and their areas go nearly as the inverse square of an unsure frequency. As calculated, and in percent of the strongest line above 50 cm⁻¹, the area is 72 at 41 cm⁻¹.", "The line at 100 cm⁻¹ is 69% as strong as the strongest, so the calculation's error could make them change places.", "For the three strongest lines above 50 cm⁻¹, the sites with at least 15% of the kinetic energy are: Sb2 (39%), Sb1 (28%) and Cu (23%) in the Eg line at 69 cm⁻¹; Cu (69%) in the A1g line at 100 cm⁻¹; Sb1 (34%), Ba2 (32%) and Cu (29%) in the A1g line at 66 cm⁻¹. An element's sites are numbered in the structure's order.", "With a least direct gap of only 0.91 eV in r²SCAN+rVV10, the Raman strengths are rough, and in our test a gap of 1.2 eV gave ZnO the wrong strongest line. They grow fast as a gap narrows, so any error in the gap shows in them, and a laser of 2.33 eV that is near the real gap, or above it, gives other strengths, by resonance.", "A separate calculation of its harmonic spectrum, by frozen waves, found no imaginary mode at its own wavevectors.", "The remaining notes are on the crystal's structure and ground state.", "In r²SCAN+rVV10, a gap as narrow as this crystal's is often half the real one, or less."]}, "run_times": {"this_property": ["r²SCAN+rVV10 finite-difference Γ-point phonons with their ground state (11 atoms, 98 k-points): 41 s on 16 vCPUs (AMD EPYC).", "r²SCAN DFPT permittivity and Born charges with their ground state (11 atoms, 98 k-points, 784-point k-mesh for the density and further k-points of its own for the field's response): 3.0 min on 16 vCPUs (AMD EPYC).", "r²SCAN DFPT Raman tensors and χ⁽²⁾ with their ground state (11 atoms, 50 k-points, 676-point k-mesh for the density and further k-points of its own for the field's response): 9.4 min on 16 vCPUs (AMD EPYC).", "Together these used 3.5 vCPU-hours."]}}